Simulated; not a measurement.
{"fragment": "Ru(chd)(CO)2", "formula": "RuC8H8O2", "abbreviations": {"chd": "1,3-cyclohexadiene, C6H8"}, "face": "Ru(10-11)", "about": "Part of a network of reactions for the thermal atomic layer deposition of Ru on itself. The slab was cut from the crystal at rev-vdW-DF2's lattice (a = 2.711, c = 4.276 Å), and is 6.5 Å thick, with its lowest 50% of atoms held. In rev-vdW-DF2 its surface energy is 10% above that of the lowest face that was tried, (0001). In rev-vdW-DF2's tests of this slab with Cl, CO and an adatom, a finer k-mesh than the energies' moved an energy of adsorption by up to 0.02 eV (1.0%), a wider cell (where the site was the same) by 0.008 eV (0.4%), and more held layers by 0.09 eV (4.8%), where the percentages are of those energies' mean size.", "method": "Plane-wave PAW DFT. rev-vdW-DF2 made the structures and vibrations, from starts that learned potentials proposed, and r²SCAN+rVV10, optB88-vdW and RPBE are single points on those structures. optB88-vdW is close kin to rev-vdW-DF2, so their agreement shows little, and RPBE has no dispersion, so it binds large fragments too weakly. A star marks what is adsorbed. Each fragment is alone in its cell on a clean face, where a film that grows is crowded and rough. Energies are electronic, with no zero-point energy unless they say so. The slab is Ru96, with its lowest 48 atoms held, in a cell of 1.59 nm² by 25 Å, with a dipole correction. Its k-mesh is 2×2 shifted for structures and 2×2 shifted for energies, which are extrapolated from a Gaussian smearing of 0.2 eV. Each energy had a search for lower electronic states. rev-vdW-DF2's also tested for a magnet, and the other methods have spin only where it found one. Free molecules and solids were relaxed in rev-vdW-DF2 too, in cells and meshes of their own, and each method has one cutoff for them and the slab. Atoms count as bonded within 1.22 times the sum of their covalent radii plus 0.1 Å, and hollows of different stacking aren't told apart. Wavenumbers are with the slab held still, so by the reduced mass the stretch of a bond to one of its atoms is too low, by up to about half where that atom is much the lighter.", "search": "The learned potential PET-MAD relaxed 112 starts, which were made by docking it at random sites. It then tried 96 changes to the lowest. Another learned potential relaxed 144 more starts. DFT relaxed 4 of the proposed structures.", "known_errors": ["Against 9 binding energies of H, O and small molecules on Ru, Rh and Ir, derived from measurements, the mean absolute error was 0.33 eV (29% of the mean size) in rev-vdW-DF2, 0.49 (43%) in r²SCAN+rVV10, 0.33 (29%) in optB88-vdW and 0.29 (25%) in RPBE. In rev-vdW-DF2, all of them were too strong. RPBE's error is mostly that of NH₃ and two alkanes, which it binds too weakly or not at all. In rev-vdW-DF2, 7 differences between them of over 0.2 eV (0.61 on average) were 25% off, and 100% had the right sign. So rev-vdW-DF2 missed our pass mark (0.2 eV and 25%, with differences under 50% off and 85% right in sign). Trends between faces are barely tested. No measured case had a halogen, a precursor or a large ligand, or was on Mo or a compound.", "In all 26 whole reactions that were checked against tabulated enthalpies (of metal halides, carbonyls and RuO₄), all four methods put the way from the gaseous precursor to the film too far uphill, by a mean 1.6 to 1.9 eV a molecule (47% to 57% of the mean size). Their spread doesn't show this error, and how it's shared among the steps is unknown.", "A random 75 early fragments were searched again, about three times as hard and from another seed. In rev-vdW-DF2 that found a state over 0.1 eV lower (3% of a mean formation energy) in 6 of them, by at most 0.8 eV. The larger ones among them had had about 50 to 65 starts on PET-MAD, where later ones have 112."], "first_starts_that_became_something_else_on_PET-MAD": {"Ru(cyclo[CCHCH2CH2CHCH])(CO)2* + H*": 3, "Ru(chd)(CO)* + CO*": 3, "RuH(cyclo[CCHCH2CH2CHCH])(CO)2*": 1, "Ru(CO)* + chd* + CO*": 1, "others": 5}, "formation_energy_eV": {"reaction": "Ru(solid) + 8 CH4(g) + 2 H2O(g) → Ru(chd)(CO)2* + 14 H2(g)", "rev-vdW-DF2": 6.39, "r²SCAN+rVV10": 7.13, "optB88-vdW": 6.38, "RPBE": 9.47, "range": "3.09 eV, 42% of their mean size (0.75 eV without RPBE)", "signs": "agree"}, "in_rev-vdW-DF2": {"bonded": "Ru to 4 Ru; C to 3 Ru; O to 1 Ru; C to 2 Ru; O to 2 Ru", "bonds_to_the_slab_Å": {"Ru1–Ru(s)": [2.65, 2.68, 2.77, 2.86], "C16–Ru(s)": [2.11, 2.24, 2.44], "O17–Ru(s)": [2.19], "C18–Ru(s)": [2.03, 2.04], "O19–Ru(s)": [2.2, 2.31]}, "own_bonds_Å": {"Ru1–C2": 2.17, "Ru1–C4": 2.17, "C2–C4": 1.43, "Ru1–C6": 2.29, "C4–C6": 1.43, "C6–C8": 1.51, "C8–C11": 1.54, "Ru1–C14": 2.22, "C2–C14": 1.43, "C11–C14": 1.51, "Ru1–C16": 1.98, "C16–O17": 1.25, "Ru1–C18": 2.08, "C18–O19": 1.31}, "bader_charge_e": -1.0, "bader_charges_e": {"Ru1": 0.55, "C2": -0.09, "C4": -0.1, "C6": -0.15, "C8": 0.05, "C11": 0.05, "C14": -0.09, "C16": 0.42, "O17": -1.07, "C18": 0.24, "O19": -1.05}, "work_function_eV": {"clean": 5.2, "with_it": 4.61}, "d_band_centre_of_the_bonded_atoms_when_clean_eV": -1.38, "largest_move_of_a_slab_atom_Å": 0.14, "wavenumbers_cm-1": "44 60 72 102 115 130 156 160 225 228 272 289 299 322 361 374 398 434 444 502 517 532 544 598 760 806 828 834 866 898 926 978 993 999 1058 1101 1126 1165 1175 1215 1254 1299 1319 1381 1406 1407 1415 1435 1442 2898 2909 2937 2952 2955 3060 3087 3103", "poses_and_their_eV_above_it_on_the_structures_mesh": [["Ru to 4 Ru; C to 3 Ru; O to 1 Ru; C to 2 Ru; O to 2 Ru", 0.0], ["Ru to 4 Ru; C to 2 Ru; O to 2 Ru; C to 3 Ru; O to 1 Ru", 0.02], ["Ru to 4 Ru; C to 1 Ru; C to 2 Ru; O to 1 Ru", 0.2]], "structure_Å": "Ru1 0.00 0.00 1.86; C2 0.12 -0.22 4.02; H3 1.00 -0.69 4.44; C4 -0.98 -1.00 3.52; H5 -0.95 -2.09 3.54; C6 -2.03 -0.28 2.89; H7 -2.82 -0.89 2.43; C8 -2.48 1.05 3.45; H9 -3.13 1.56 2.71; H10 -3.11 0.85 4.33; C11 -1.28 1.94 3.82; H12 -1.39 2.35 4.84; H13 -1.22 2.81 3.14; C14 0.03 1.17 3.74; H15 0.93 1.77 3.91; C16 1.14 -1.57 1.50; O17 1.96 -2.27 2.14; C18 1.22 1.56 1.20; O19 2.05 2.49 1.58; Ru(s) 1.70 0.12 -0.17; Ru(s) -0.02 -1.98 -0.21; Ru(s) -2.10 -0.25 0.07; Ru(s) -0.39 1.90 0.01; Ru(s) 2.63 -2.41 0.05; Ru(s) 3.44 2.23 -0.24; Ru(s) 1.38 3.96 0.08"}, "doubts": ["Some of these results are doubtful; see the notes after them."], "notes_on_the_results": {"doubts": ["In DFT 1 of its 4 starts didn't stay whole, and the lowest of those became Ru(chd)(CO)* + CO*, so this minimum may be a high and short-lived one, whose energy is no guide to how strongly the face binds it."]}, "run_times": ["a search for a fragment's poses with the learned potential PET-MAD (115 atoms): 838 s on 16 vCPUs (AMD EPYC).", "relaxations with a learned potential, and not DFT (115 atoms): 32 s on one shared H100.", "rev-vdW-DF2 relaxation of a slab, 5 runs (96 to 115 atoms): 107 to 1,227 s each on 16 vCPUs (AMD EPYC, Intel Xeon).", "rev-vdW-DF2 single point on a slab, with a search for lower electronic states, 3 runs (96 to 115 atoms): 45 to 912 s each on 16 vCPUs (AMD EPYC, Intel Xeon).", "r²SCAN+rVV10 single point on a slab, with a search for lower electronic states, 2 runs (96 to 115 atoms): 242 to 422 s each on 16 vCPUs (AMD EPYC, Intel Xeon).", "optB88-vdW single point on a slab, with a search for lower electronic states, 2 runs (96 to 115 atoms): 58 to 209 s each on 16 vCPUs (AMD EPYC, Intel Xeon).", "RPBE single point on a slab, with a search for lower electronic states, 2 runs (96 to 115 atoms): 39 to 115 s each on 16 vCPUs (AMD EPYC, Intel Xeon).", "rev-vdW-DF2 force constants of an adsorbate by finite differences in the DFT code, 4 runs (115 atoms): 999 to 1,697 s each on 16 vCPUs (AMD EPYC, Intel Xeon)."]}